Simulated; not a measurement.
{"formula": "AgGa8Al5", "space_group": "I-4", "property": "electric field gradients and quadrupole couplings", "method": {"name": "r²SCAN", "program": "dft", "known_error": "In our tests on 74 crystals, 83 quadrupole couplings of various elements lay typically 10% from the measured ones, and within 25% four times in five, though small ones can be far off."}, "notes": ["The gradients are for atoms at rest. Vzz is the tensor's principal value of largest size. A coupling is the size of eQVzz/h, for the isotope's tabulated quadrupole moment Q (Stone, IAEA, INDC(NDS)-0833, 2021). A site's number counts its element's sites in the structure's order."], "caution": "Some of these results are doubtful; see the notes after them.", "values": {"sites": {"Ag": {"Vzz_1e21_V_per_m2": -5.71, "asymmetry": 0.0}, "Ga1": {"Vzz_1e21_V_per_m2": 3.63, "asymmetry": 0.63, "isotope": "69Ga", "quadrupole_coupling_size_MHz": 15.0, "highest_NQR_line_MHz": 7.99}, "Ga2": {"Vzz_1e21_V_per_m2": -4.57, "asymmetry": 0.78, "isotope": "69Ga", "quadrupole_coupling_size_MHz": 18.9, "highest_NQR_line_MHz": 10.4}, "Al1": {"Vzz_1e21_V_per_m2": -0.3, "asymmetry": 0.0, "Vzz_axis": "along c", "isotope": "27Al", "quadrupole_coupling_size_MHz": 1.07, "highest_NQR_line_MHz": 0.32}, "Al2": {"Vzz_1e21_V_per_m2": 1.27, "asymmetry": 0.94, "Vzz_axis": "at 85° to its shortest bond (to Ga)", "isotope": "27Al", "quadrupole_coupling_size_MHz": 4.5, "highest_NQR_line_MHz": 1.2}}}, "structure": {"cell": {"a": 8.541, "c": 7.016}, "sites": [["Ag", "2a", 0, 0, 0], ["Ga", "8g", 0.0599, 0.1546, 0.3304], ["Ga", "8g", 0.1721, 0.3368, 0.0117], ["Al", "2c", 0, 0.5, 0.25], ["Al", "8g", 0.1064, 0.6543, 0.8687]], "relaxed_in": "r²SCAN", "starting_structure": "a calculated one from the Alexandria database"}, "ground_state": {"method": "r²SCAN", "program": "dft", "energy_above_hull_meV_per_atom": 121, "magnetic_order": "none"}, "notes_on_the_results": {"notes": ["By Löwdin's projections, Al1's p orbital along the axis of Vzz holds 0.64 electrons, and the two across it 0.62 each on average; Al2's p orbital along the axis of Vzz holds 0.60 electrons, and the two across it 0.64 each on average. These counts move charge from anions to cations, so they compare only between sites with like neighbours, and to about 0.03 electron. In our tests an imbalance of under 0.2 electron followed the gradient poorly.", "At Ag, Ga1 and Ga2, a coarser mesh of k-points may change the gradient by up to a quarter, or by 0.04 × 10²¹ V/m² where it is small.", "Where the asymmetry is near 1, Vzz's sign and axis say little."]}, "run_times": {"this_property": ["r²SCAN single point with electric field gradients, 2 runs (14 atoms): 13 s (7×7×7 k-mesh) and 18 s (9×9×9 k-mesh) on 16 vCPUs (AMD EPYC).", "r²SCAN single point (14 atoms, 7×7×7 k-mesh): 18 s on 16 vCPUs (Intel Xeon).", "Together these used 13 vCPU-minutes."]}}